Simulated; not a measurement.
{"formula": "BaAu3In4", "space_group": "P4/mmm", "property": "Bader charges", "method": {"name": "r²SCAN, with Bader's analysis of the density", "program": "our DFT code", "known_error": "In our tests on over 100 crystals, our DFT code's and VASP's mean charges of an element differed by 0.01 e in the median, and by about 0.3 e at most, in perchlorates, where our DFT code's match a calculation with all the electrons."}, "notes": ["Sites are numbered by element in the order of the structure's list, and are given only where an element's atoms differ by 0.05 e or more.", "A Bader charge is not an oxidation state: in a salt it's usually smaller, and in an alloy it also counts how the atoms share the space.", "Our own script averages the atoms' charges, and gives any maximum of the density on a bond between two like atoms of a non-metal or metalloid to those atoms.", "Electrons between the atoms, as in an electride, count as an atom's unless the density has a maximum there.", "The values leave out spin–orbit coupling."], "values": {"mean_charges_e": {"Ba": 1.35, "Au": -1.05, "In": 0.45}, "charges_of_unlike_sites_e": {"Au1": -1.14, "Au2": -1.0}, "mean_basin_volumes_Å3": {"Ba": 27.2, "Au": 28.1, "In": 22.6}}, "structure": {"cell": {"a": 4.665, "c": 9.276}, "sites": [["Ba", "1a", 0, 0, 0], ["Au", "1b", 0, 0, 0.5], ["Au", "2h", 0.5, 0.5, 0.1503], ["In", "4i", 0, 0.5, 0.3245]], "relaxed_in": "r²SCAN", "starting_structure": "a calculated one from the Alexandria database"}, "ground_state": {"method": "r²SCAN", "program": "our DFT code", "energy_above_hull_meV_per_atom": 0, "magnetic_order": "none"}, "run_times": {"this_property": ["Our DFT code, r²SCAN single point with Bader charges (8 atoms, 432 k-points): 22 s on 4 vCPUs (AMD EPYC)."]}}